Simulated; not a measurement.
{"material": "YAg on 4H-SiC(0001)", "family": "contacts to silicon carbide", "design": {"semiconductor": "4H-SiC", "face": "(0001)", "contact": "YAg"}, "name": "YAg on 4H-SiC(0001)", "semiconductor": "4H-SiC", "semiconductor_face": "(0001)", "contact": "YAg", "contact_structure": "relaxed from COD 1509564", "contact_space_group": "Pm-3m", "spin": "none, so any magnetic order is left out", "terminating_element": null, "segregated_element": null, "method": "Periodic cells of alternating semiconductor and contact, each with two interfaces and its own orientation of the contact, which takes the strain. The learned potential PET-MAD chose each cell's endings and arrangement. Our DFT code then relaxed all but the semiconductor's middle in r²SCAN (PAW, 480 eV). A barrier joins r²SCAN's Fermi level to the bulk's HSE06 band edges through the electrostatic potential in that middle, with spin–orbit coupling in the valence edge. It is the named face's, and the interface energy is the mean of that face's and the opposite one's. The interface energy is against the bulk semiconductor and the strained contact, whose strain energy is the learned potential's, at the chemical potentials given, which are in the middle of any range that is left free, and against the pure element for any added atoms. That with no reservoir has each cell at the potentials that favour it least, of those that the two crystals allow. A relaxation has settled once its forces are under 0.12 eV/Å and the next step promises under 0.03 eV, or once they are under 0.35 eV/Å and two steps have gained under 0.03 eV.", "check_against_measurements": {"summary": "This method failed its comparison with measurements on such contacts. Against 8 published barriers of cleanly laid or reacted contacts on bare 6H-SiC, it was 0.39 eV off (root mean square), and 0.18 eV too high on average. Seven more, on oxygen-covered 3C-SiC, were 0.71 eV too low. Over all 15, the difference between two contacts was 0.51 eV off, which is worse than the 0.41 eV of predicting none, and had the right sign in only 12 of 23 pairs that differ by 0.2 eV or more. Most compounds, and interface energies, are unchecked. The calculated gaps are 0.11 to 0.14 eV under the measured ones in Hara's thesis (Kyoto University). So these values are this method's, and aren't known to be a real contact's.", "properties": {}}, "notes": ["on this polar face the barrier is rough, as the potential's slope in the semiconductor's middle is followed in a straight line to the face", "every interface is clean and at 0 K; the search lets the outer 3 to 4 Å of each crystal mix, which for a reactive metal can take up most or all of the contact, as that may be only 11 Å thick", "the search is short and can miss the lowest arrangement, and the barriers have no image lowering or band bending", "the k-mesh is shifted to leave out the zone's centre, so states at a band's very edge aren't sampled; a negative barrier means that the Fermi level lies in the band, and its size is rough", "VASP supplied the band edges' small steps from the k-mesh to the true extrema, and the spin–orbit shift", "the search could add or remove outer atoms, so the element that meets the contact needn't be the one that usually ends this face"], "electron_barrier_eV": 1.23, "hole_barrier_eV": 1.91, "hse06_band_gap_eV": 3.14, "interface_energy_J_per_m2": 1.62, "interface_energy_with_no_reservoir_J_per_m2": 1.87, "values_are": "means over the cells", "cells_without_a_result": 0, "barrier_standard_error_eV": 0.19, "barrier_standard_error_is": "from the 0.27 eV by which such a contact's cells usually scatter", "chemical_potentials_against_the_elements_eV": {"Si": -0.36, "C": -0.36, "Y": -0.34, "Ag": -0.34}, "cells": [{"contact_face": "(100)", "contact_strains_percent": [4.0, 0.0], "area_angstrom2": 41.0, "formula": "C41Ag12Si40Y15", "electron_barrier_eV": 1.35, "hole_barrier_eV": 1.79, "interface_energy_J_per_m2": 1.62, "rough_electron_barrier_at_the_opposite_face_eV": 1.54, "depth_of_the_deepest_atom_whose_bonding_differs_from_the_bulks_angstrom": 5.0, "k_mesh": [6, 4, 1], "largest_force_eV_per_angstrom": 0.104, "relaxation_settled": true, "thickest_mixed_layer_angstrom": 0.0, "contact_atoms": 27, "contact_atoms_over_3.6_angstrom_from_the_semiconductors": 20, "structure_from_the_learned_potential": {"lattice_angstrom": [[0.0, 5.327, 0.0], [-7.689, -2.664, 0.0], [3.854, 3.773, 37.369]], "species": ["Ag", "Ag", "Ag", "Y", "Y", "Y", "C", "C", "C", "C", "C", "Si", "Si", "Si", "Si", "Si", "C", "C", "C", "C", "C", "Si", "Si", "Si", "Si", "Si", "C", "C", "C", "C", "C", "Si", "Si", "Si", "Si", "Si", "C", "C", "C", "C", "C", "Si", "Si", "Si", "Si", "Si", "C", "C", "C", "C", "C", "Si", "Si", "Si", "Si", "Si", "C", "C", "C", "C", "C", "Si", "Si", "Si", "Si", "Si", "C", "C", "C", "C", "C", "Si", "Si", "Si", "Si", "Si", "C", "Si", "Si", "C", "C", "C", "Si", "C", "Si", "Si", "C", "Y", "Y", "Y", "Ag", "Ag", "Ag", "Y", "Y", "Y", "Ag", "Ag", "Ag", "Y", "Y", "Y", "Ag", "Ag", "Ag", "Y", "Y", "Y"], "cartesian_positions_angstrom": [[-2.523, 1.058, -14.258], [-5.177, -1.605, -14.255], [-0.005, 3.931, -14.226], [-0.01, 1.283, -12.368], [-4.975, 1.006, -12.233], [-2.727, 3.669, -12.235], [-4.587, 2.626, -10.47], [-3.109, -0.037, -10.471], [-1.505, 2.662, -10.428], [-6.192, -0.001, -10.426], [-7.692, -2.603, -10.344], [-3.046, 1.73, -9.815], [-4.65, -0.934, -9.816], [-1.508, 4.467, -9.77], [-6.188, 1.803, -9.768], [-7.692, -0.835, -9.67], [-4.619, -0.898, -7.903], [-3.074, 1.766, -7.902], [-6.146, 1.775, -7.875], [-1.545, 4.439, -7.876], [-7.691, -0.877, -7.814], [-3.082, 3.542, -7.263], [-4.608, 0.878, -7.263], [-1.549, 0.886, -7.234], [-6.143, -1.778, -7.233], [-7.69, 0.902, -7.224], [-1.541, 0.887, -5.345], [-6.148, -1.777, -5.345], [-7.69, 0.895, -5.34], [-3.078, 3.548, -5.361], [-4.612, 0.884, -5.361], [-7.69, -0.888, -4.725], [-4.611, -0.889, -4.728], [-6.147, 1.775, -4.724], [-1.543, 4.439, -4.724], [-3.078, 1.775, -4.728], [-7.69, -0.888, -2.836], [-4.614, -0.888, -2.836], [-6.152, 1.776, -2.836], [-1.538, 4.44, -2.836], [-3.076, 1.776, -2.836], [-6.152, 0.0, -2.205], [-3.076, 0.0, -2.205], [-4.614, 2.664, -2.205], [0.0, 0.0, -2.205], [-1.538, 2.664, -2.205], [-6.152, 0.0, -0.312], [-3.076, 0.0, -0.312], [-4.614, 2.664, -0.312], [0.0, 0.0, -0.312], [-1.538, 2.664, -0.312], [-7.69, -0.888, 0.312], [-4.614, -0.888, 0.312], [-6.152, 1.776, 0.312], [-1.538, 4.44, 0.312], [-3.076, 1.776, 0.312], [-7.69, -0.888, 2.199], [-4.614, -0.888, 2.199], [-6.152, 1.776, 2.199], [-1.538, 4.44, 2.199], [-3.076, 1.776, 2.199], [-1.538, 0.888, 2.83], [-6.152, -1.776, 2.83], [-7.69, 0.888, 2.83], [-3.076, 3.552, 2.83], [-4.614, 0.888, 2.83], [-1.542, 0.907, 4.949], [-6.115, -1.807, 4.683], [-7.727, 0.921, 4.726], [-3.036, 3.583, 4.716], [-4.648, 0.856, 4.678], [-7.581, -0.836, 5.354], [-4.58, -0.908, 5.311], [-6.174, 1.751, 5.314], [-1.545, 4.413, 5.54], [-3.19, 1.829, 5.348], [-4.642, -1.071, 7.207], [-6.41, -0.366, 7.342], [-4.36, 2.359, 7.357], [-6.112, 1.566, 7.229], [-3.061, 1.565, 8.414], [-7.591, -1.17, 8.564], [-7.528, 2.315, 8.218], [-1.557, 4.228, 7.638], [-3.338, -0.291, 8.364], [-1.483, 2.498, 8.556], [-3.856, -0.697, 10.126], [-3.794, 2.228, 10.605], [-6.303, -0.482, 10.494], [-1.419, 4.88, 10.624], [-6.428, 2.199, 12.46], [-1.258, 2.231, 12.493], [-3.846, -0.394, 12.535], [-3.844, 2.22, 14.28], [-1.273, 4.888, 14.29], [-6.407, -0.454, 14.252], [-3.849, -0.438, 16.058], [-1.271, 2.226, 16.052], [-6.409, 2.211, 16.034], [-3.843, 2.223, 17.829], [-1.281, 4.878, 17.855], [-6.402, -0.452, 17.844], [-3.844, -0.414, 19.679], [-1.265, 2.205, 19.666], [-6.419, 2.203, 19.67], [-3.84, 2.249, 21.37], [-1.28, 4.865, 21.438], [-6.401, -0.464, 21.433]]}, "structure_relaxed_in_r2scan": {"lattice_angstrom": [[0.0, 5.327, 0.0], [-7.689, -2.664, 0.0], [3.85, 3.763, 37.279]], "species": ["Ag", "Ag", "Ag", "Y", "Y", "Y", "C", "C", "C", "C", "C", "Si", "Si", "Si", "Si", "Si", "C", "C", "C", "C", "C", "Si", "Si", "Si", "Si", "Si", "C", "C", "C", "C", "C", "Si", "Si", "Si", "Si", "Si", "C", "C", "C", "C", "C", "Si", "Si", "Si", "Si", "Si", "C", "C", "C", "C", "C", "Si", "Si", "Si", "Si", "Si", "C", "C", "C", "C", "C", "Si", "Si", "Si", "Si", "Si", "C", "C", "C", "C", "C", "Si", "Si", "Si", "Si", "Si", "C", "Si", "Si", "C", "C", "C", "Si", "C", "Si", "Si", "C", "Y", "Y", "Y", "Ag", "Ag", "Ag", "Y", "Y", "Y", "Ag", "Ag", "Ag", "Y", "Y", "Y", "Ag", "Ag", "Ag", "Y", "Y", "Y"], "cartesian_positions_angstrom": [[-2.516, 1.071, -14.274], [-5.181, -1.598, -14.266], [-0.007, 3.948, -14.219], [-0.009, 1.332, -12.357], [-4.948, 1.01, -12.209], [-2.746, 3.673, -12.212], [-4.583, 2.639, -10.466], [-3.111, -0.024, -10.469], [-1.502, 2.654, -10.431], [-6.191, -0.01, -10.429], [-7.69, -2.612, -10.354], [-3.046, 1.739, -9.804], [-4.647, -0.925, -9.804], [-1.5, 4.464, -9.781], [-6.192, 1.801, -9.779], [-7.691, -0.85, -9.672], [-4.618, -0.899, -7.893], [-3.074, 1.765, -7.893], [-6.146, 1.775, -7.879], [-1.545, 4.438, -7.88], [-7.691, -0.88, -7.818], [-3.079, 3.543, -7.262], [-4.612, 0.878, -7.261], [-1.548, 0.884, -7.237], [-6.144, -1.78, -7.236], [-7.691, 0.9, -7.232], [-1.541, 0.886, -5.345], [-6.15, -1.778, -5.344], [-7.69, 0.895, -5.342], [-3.077, 3.547, -5.357], [-4.614, 0.883, -5.357], [-7.69, -0.887, -4.726], [-4.611, -0.89, -4.728], [-6.149, 1.775, -4.725], [-1.542, 4.439, -4.725], [-3.079, 1.774, -4.728], [-7.69, -0.888, -2.836], [-4.614, -0.888, -2.836], [-6.152, 1.776, -2.836], [-1.538, 4.44, -2.836], [-3.076, 1.776, -2.836], [-6.152, 0.0, -2.205], [-3.076, 0.0, -2.205], [-4.614, 2.664, -2.205], [0.0, 0.0, -2.205], [-1.538, 2.664, -2.205], [-6.152, 0.0, -0.312], [-3.076, 0.0, -0.312], [-4.614, 2.664, -0.312], [0.0, 0.0, -0.312], [-1.538, 2.664, -0.312], [-7.69, -0.888, 0.312], [-4.614, -0.888, 0.312], [-6.152, 1.776, 0.312], [-1.538, 4.44, 0.312], [-3.076, 1.776, 0.312], [-7.69, -0.888, 2.199], [-4.614, -0.888, 2.199], [-6.152, 1.776, 2.199], [-1.538, 4.44, 2.199], [-3.076, 1.776, 2.199], [-1.538, 0.888, 2.83], [-6.152, -1.776, 2.83], [-7.69, 0.888, 2.83], [-3.076, 3.552, 2.83], [-4.614, 0.888, 2.83], [-1.544, 0.907, 4.937], [-6.118, -1.81, 4.686], [-7.727, 0.919, 4.725], [-3.042, 3.578, 4.708], [-4.651, 0.852, 4.676], [-7.588, -0.84, 5.36], [-4.578, -0.909, 5.314], [-6.177, 1.75, 5.323], [-1.552, 4.415, 5.532], [-3.191, 1.823, 5.349], [-4.626, -1.069, 7.215], [-6.397, -0.372, 7.365], [-4.332, 2.346, 7.363], [-6.095, 1.563, 7.248], [-3.027, 1.575, 8.456], [-7.572, -1.172, 8.596], [-7.525, 2.308, 8.24], [-1.548, 4.242, 7.606], [-3.313, -0.284, 8.36], [-1.452, 2.519, 8.57], [-3.88, -0.69, 10.125], [-3.798, 2.258, 10.602], [-6.346, -0.427, 10.522], [-1.398, 4.906, 10.62], [-6.477, 2.233, 12.479], [-1.213, 2.233, 12.473], [-3.85, -0.382, 12.479], [-3.851, 2.228, 14.236], [-1.29, 4.898, 14.254], [-6.406, -0.436, 14.239], [-3.846, -0.423, 16.057], [-1.28, 2.227, 16.03], [-6.415, 2.218, 16.011], [-3.847, 2.237, 17.802], [-1.282, 4.883, 17.827], [-6.414, -0.446, 17.822], [-3.844, -0.391, 19.627], [-1.268, 2.205, 19.624], [-6.425, 2.195, 19.636], [-3.843, 2.269, 21.322], [-1.286, 4.867, 21.4], [-6.403, -0.466, 21.402]]}}, {"contact_face": "(111)", "contact_strains_percent": [4.0, 4.0], "area_angstrom2": 24.6, "formula": "C24Ag6Si23Y7", "electron_barrier_eV": 1.1, "hole_barrier_eV": 2.03, "interface_energy_J_per_m2": 1.63, "rough_electron_barrier_at_the_opposite_face_eV": 2.32, "k_mesh": [6, 6, 1], "largest_force_eV_per_angstrom": 0.039, "relaxation_settled": true, "thickest_mixed_layer_angstrom": 0.2, "contact_atoms": 13, "contact_atoms_over_3.6_angstrom_from_the_semiconductors": 7, "structure_from_the_learned_potential": {"lattice_angstrom": [[0.0, 5.327, 0.0], [-4.614, -2.664, 0.0], [-0.352, -2.962, 33.294]], "species": ["Ag", "Y", "Ag", "C", "Y", "Si", "Si", "C", "C", "C", "Si", "Si", "Si", "C", "C", "C", "Si", "Si", "Si", "C", "C", "C", "Si", "Si", "Si", "C", "C", "C", "Si", "Si", "Si", "C", "C", "C", "Si", "Si", "Si", "C", "C", "C", "Si", "Si", "Si", "C", "Si", "C", "C", "Si", "Si", "C", "C", "Y", "Ag", "Y", "Ag", "Y", "Ag", "Y", "Ag", "Y"], "cartesian_positions_angstrom": [[-0.62, 1.784, -13.865], [-3.693, 1.785, -12.828], [-2.17, -0.873, -12.282], [-4.587, 1.78, -10.58], [-0.081, 1.783, -10.396], [-2.944, 1.783, -9.712], [-1.622, -0.884, -9.72], [-4.615, -0.889, -7.904], [-3.071, 1.774, -7.839], [-1.546, 4.438, -7.843], [-4.615, 0.854, -7.271], [-3.111, -1.757, -7.253], [-1.504, 0.906, -7.25], [-1.536, 0.886, -5.345], [-3.077, -1.777, -5.346], [-4.614, 0.887, -5.355], [-4.613, -0.888, -4.73], [-1.537, 4.437, -4.732], [-3.077, 1.774, -4.732], [-4.614, -0.888, -2.836], [-1.538, 4.44, -2.836], [-3.076, 1.776, -2.836], [-3.076, 0.0, -2.205], [0.0, 0.0, -2.205], [-1.538, 2.664, -2.205], [-3.076, 0.0, -0.312], [0.0, 0.0, -0.312], [-1.538, 2.664, -0.312], [-4.614, -0.888, 0.312], [-1.538, 4.44, 0.312], [-3.076, 1.776, 0.312], [-4.614, -0.888, 2.199], [-1.538, 4.44, 2.199], [-3.076, 1.776, 2.199], [-1.538, 0.888, 2.83], [-3.076, -1.776, 2.83], [-4.614, 0.888, 2.83], [-1.525, 0.878, 4.743], [-3.072, -1.762, 4.728], [-4.628, 0.887, 4.723], [-4.604, -0.88, 5.362], [-1.536, 4.434, 5.392], [-3.083, 1.777, 5.289], [-3.102, 1.774, 7.116], [0.066, 0.02, 7.869], [0.015, 1.806, 7.276], [-1.559, -0.91, 7.36], [-1.61, 2.552, 7.841], [-3.087, 0.099, 7.923], [-1.974, 1.938, 9.692], [-2.728, 0.723, 9.696], [-1.054, 4.164, 10.168], [-4.137, -1.179, 11.058], [-2.525, 1.515, 11.986], [-0.966, 4.167, 13.249], [-4.067, -1.173, 14.155], [-2.535, 1.477, 15.132], [-0.998, 4.151, 16.257], [-4.094, -1.171, 17.247], [-2.544, 1.488, 18.153]]}, "structure_relaxed_in_r2scan": {"lattice_angstrom": [[0.0, 5.327, 0.0], [-4.614, -2.664, 0.0], [-0.444, -2.972, 33.22]], "species": ["Ag", "Y", "Ag", "C", "Y", "Si", "Si", "C", "C", "C", "Si", "Si", "Si", "C", "C", "C", "Si", "Si", "Si", "C", "C", "C", "Si", "Si", "Si", "C", "C", "C", "Si", "Si", "Si", "C", "C", "C", "Si", "Si", "Si", "C", "C", "C", "Si", "Si", "Si", "C", "Si", "C", "C", "Si", "Si", "C", "C", "Y", "Ag", "Y", "Ag", "Y", "Ag", "Y", "Ag", "Y"], "cartesian_positions_angstrom": [[-0.498, 1.797, -13.821], [-3.622, 1.778, -12.789], [-2.09, -0.891, -12.276], [-4.62, 1.777, -10.604], [-0.103, 1.775, -10.392], [-2.966, 1.783, -9.716], [-1.644, -0.885, -9.693], [-4.626, -0.89, -7.914], [-3.084, 1.774, -7.848], [-1.554, 4.438, -7.833], [-4.625, 0.851, -7.264], [-3.121, -1.757, -7.249], [-1.515, 0.908, -7.247], [-1.543, 0.888, -5.345], [-3.084, -1.777, -5.346], [-4.618, 0.886, -5.352], [-4.619, -0.887, -4.729], [-1.542, 4.438, -4.733], [-3.082, 1.775, -4.732], [-4.614, -0.888, -2.836], [-1.538, 4.44, -2.836], [-3.076, 1.776, -2.836], [-3.076, 0.0, -2.205], [0.0, 0.0, -2.205], [-1.538, 2.664, -2.205], [-3.076, 0.0, -0.312], [0.0, 0.0, -0.312], [-1.538, 2.664, -0.312], [-4.614, -0.888, 0.312], [-1.538, 4.44, 0.312], [-3.076, 1.776, 0.312], [-4.614, -0.888, 2.199], [-1.538, 4.44, 2.199], [-3.076, 1.776, 2.199], [-1.538, 0.888, 2.83], [-3.076, -1.776, 2.83], [-4.614, 0.888, 2.83], [-1.528, 0.877, 4.744], [-3.073, -1.769, 4.726], [-4.626, 0.885, 4.722], [-4.604, -0.882, 5.356], [-1.538, 4.427, 5.388], [-3.084, 1.774, 5.297], [-3.098, 1.766, 7.128], [0.058, 0.024, 7.89], [0.015, 1.798, 7.267], [-1.554, -0.922, 7.356], [-1.598, 2.535, 7.842], [-3.082, 0.077, 7.906], [-1.944, 1.877, 9.718], [-2.75, 0.697, 9.714], [-1.04, 4.199, 10.182], [-4.071, -1.062, 11.124], [-2.504, 1.542, 11.994], [-0.954, 4.178, 13.255], [-4.03, -1.14, 14.162], [-2.486, 1.515, 15.094], [-0.989, 4.16, 16.237], [-4.137, -1.193, 17.253], [-2.56, 1.474, 18.11]]}}], "notes_on_the_results": {"notes": ["the search could add or remove atoms at the chemical potentials given, as if from a reservoir, and the interface energy includes what that gained; had the two crystals been their only source, with pure elements left over, the same cells would give 1.87 J/m², or less if those elements reacted in turn"]}, "run_times": ["structure search with the learned potential PET-MAD, 2 runs (60 to 108 atoms): 322 to 484 s each on 16 vCPUs (AMD EPYC).", "r²SCAN relaxation in our DFT code, 2 runs (60 to 108 atoms): 79 to 89 s each on 16 vCPUs (AMD EPYC, Intel Xeon).", "r²SCAN single point in our DFT code (108 atoms): 335 s on 16 vCPUs (Intel Xeon).", "r²SCAN single point in our DFT code (60 atoms): 31 s on 16 vCPUs (AMD EPYC)."]}